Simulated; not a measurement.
{"formula": "Ba2Ni2CuN2", "space_group": "Cmce", "property": "relaxed structure and formation energy", "method": {"name": "r²SCAN", "program": "dft", "known_error": "On magnetic metals in our tests, it missed measured formation enthalpies by 0.08 eV per atom and volumes by 2% on average. Its competing phases and elements may have used any of our builds. Put on one zero, their energies agreed within 0.13 meV per atom in nine of ten, but about one magnetic run in fifty ended in another state."}, "notes": ["A learned potential took the relaxation's first steps, and DFT finished it. No distortion of lower symmetry was looked for, except any that an order of spins or orbitals brings, so the crystal may be unstable against one.", "In our tests the cohesive energies of 22 transition metals missed by 0.4 eV per atom on average, and a compound carries its elements' errors in proportion.", "The states at the Fermi level are averaged over about 0.1 eV.", "Our list of phases has no other structure of this formula, so none was compared."], "caution": "Some of these results are doubtful; see the notes after them.", "structure": {"cell": {"a": 7.117, "b": 10.324, "c": 7.498}, "sites": [["Ba", "8f", 0, 0.1669, 0.411], ["Ni", "8e", 0.25, 0.4215, 0.25], ["Cu", "4a", 0, 0, 0], ["N", "8f", 0, 0.0746, 0.768]], "relaxed_in": "r²SCAN", "before_relaxation": {"source": "a calculated one, made by putting other elements into a structure from the Materials Project or the Crystallography Open Database and relaxing it with the learned potential PET-OMat", "space_group": "Cmce", "cell": {"a": 7.126, "b": 10.425, "c": 7.581}, "sites": [["Ba", "8f", 0, 0.1652, 0.4089], ["Ni", "8e", 0.25, 0.418, 0.25], ["Cu", "4a", 0, 0, 0], ["N", "8f", 0, 0.078, 0.771]]}}, "values": {"formation_energy_eV_per_atom": -0.456, "energy_above_hull_meV_per_atom": 53, "cohesive_energy_eV_per_atom": 4.29, "band_gap_eV": 0.0, "states_at_fermi_level_per_eV_per_atom": 0.3, "unenhanced_sommerfeld_coefficient_mJ_per_K2_per_mol_of_atoms": 0.72, "density_g_per_cm3": 5.83, "volume_Å3_per_atom": 19.68, "magnetic_order": "antiferromagnetic", "kind_of_order_is_decided_in_this_method": true, "net_moment_μB_per_formula_unit": 0.0, "dimensions_of_bonding": 3, "is_polar": false, "nearest_neighbours_Å": {"Ni–N": 1.78, "Cu–N": 1.9, "Ba–N": 2.83}, "neighbours": {"Ba": "3 N (1 at 2.83, 1 at 2.84 and 1 at 2.88 Å), 6 Ni (2 at 3.23, 2 at 3.32 and 2 at 3.40 Å) and 2 Cu at 3.50 and 3.53 Å", "Ni": "2 N at 1.78 Å (177° apart), 2 Cu at 2.71 Å and 6 Ba (2 at 3.23, 2 at 3.32 and 2 at 3.40 Å)", "Cu": "2 N at 1.90 Å (180° apart), 4 Ni at 2.71 Å and 4 Ba (2 at 3.50 and 2 at 3.53 Å)", "N": "2 Ni at 1.78 Å, 1 Cu at 1.90 Å and 3 Ba (1 at 2.83, 1 at 2.84 and 1 at 2.88 Å) [NNi₂CuBa₃ octahedron, angles 81 to 94°]"}, "shortest_distances_of_other_pairs_Å": {"Ni–Ni": 3.56, "Ba–Ba": 3.69}, "lowest_mixture_of_other_formulas": [{"formula": "BaNiN", "space_group": "Pnma", "share_of_atoms": 0.857, "formation_energy_eV_per_atom": -0.594, "structure_is_from": "the Materials Project"}, {"formula": "Cu", "share_of_atoms": 0.143}], "energy_above_that_mixture_meV_per_atom": 53}, "notes_on_the_results": {"notes": ["The hull is built from a list of measured and predicted phases of these elements, in the same method. Most of those were relaxed by a learned potential and then loosely by DFT, which in a few left the potential's cell as it was. Where a further search of such a phase's structure and magnetic order ended lower and lowers the hull, that result counts.", "Through its 3 N, Ba shares an edge with 1 Ba, and corners with 4 Ba (Ba–N–Ba 92 to 174°). That count leaves out Ni and Cu.", "The formation energy is relative to bcc Ba, ferromagnetic fcc Ni, fcc Cu and N₂ molecules.", "DFT often gives a metal weak moments that the real one lacks, so this one's may not be real.", "Without a U, r²SCAN may turn an insulating nitride with moments into a metal: in our tests HSE06 opened a gap of over 0.3 eV in 12 of 40 such metals."]}, "run_times": {"relaxation_and_ground_state": ["The learned potential PET-OMat, first guess at the structure, which DFT may not use (14 atoms): 9 s on 4 vCPUs (Intel Xeon).", "r²SCAN single point, 12 runs: from 13 s (14 atoms, 45 k-points, spin-polarised) to 4.3 min (28 atoms, 64 k-points, spin-polarised, light settings) on 4 vCPUs, summing to 19 min.", "r²SCAN single point, 2 runs (spin-polarised, light settings): 11 s (14 atoms, 180 k-points) and 90 s (28 atoms, 90 k-points) on 16 vCPUs (AMD EPYC).", "r²SCAN single point (28 atoms, 180 k-points, spin-polarised): 4 s on one H100 GPU.", "r²SCAN relaxation (14 atoms, 144 k-points, spin-polarised, 5 steps): 21 s on 16 vCPUs (AMD EPYC).", "r²SCAN relaxation (28 atoms, 180 k-points, spin-polarised, 4 steps): 5 s on one H100 GPU.", "r²SCAN single point, 7 runs (spin-polarised, light settings): from 1.8 min to 6.4 min (both of those: 28 atoms, 64 k-points) on 4 vCPUs, summing to 26 min.", "r²SCAN single point with band energies (28 atoms, 180 k-points, bands at 107 k-points, spin-polarised): 81 s on 16 vCPUs (AMD EPYC).", "Together these used 3.9 vCPU-hours and 9 s of an H100."]}}